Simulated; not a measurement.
{"material": "amorphous Si₉₃Zr₇ oxide", "family": "silicate glasses and oxynitrides", "design": {"base": "Si", "second": "Zr", "second_percent": 7, "third": null, "third_percent": 0, "fourth": null, "fourth_percent": 0, "nitrogen": 0}, "nominal_atomic_percent": {"O": 66.67, "Si": 31.0, "Zr": 2.33}, "method": "One cell of this glass, which learned potentials quenched from the melt and DFT then relaxed. One cell's values scatter about the glass's. Springs kept the hot anions from pairing. So fast a quench leaves more disorder than a real glass has, and the composition may really crystallise or unmix. VASP then calculated the cells in r²SCAN+rVV10 at one k-point, without spin. A cell counts as relaxed if no force is over 0.15 eV/Å. A learned potential proposes how the ions follow a strain or a field, and directions in which it slides are pinned. That can leave one cell's modulus a fifth too high. The moduli are Voigt's averages, an upper bound. Neighbours are counted within 1.32 times the cation's usual distance to its three nearest anions, and their means are over the cations. The mean bond length averages each kind of bond's median. The formation energy is from the elements' crystals and molecules, whose runs had their own cutoff and k-meshes, with no correction. The electrons' responses are plain r²SCAN's. The spectrum is of independent electrons on a finer mesh, with the empty bands raised by HSE06's shift. Tauc's line is fitted where α is 30,000 to 100,000 per cm, and no gap is given where it ends well below the cells' lowest transitions. The index is at 633 nm, from ε∞ in a finite field, with that spectrum's dispersion.", "check_against_measurements": {"summary": "Against measurements on dense films and bulk glasses of oxides and oxynitrides, this method's mean error, and its root-mean-square error in a change, were: density 1% low and 5% (45 cases); Young's modulus 18% low and 21% (29 cases); index 1% high and 3% (34 cases); dielectric constant κ 3% low and 37% (76 cases); Tauc gap 13% low and 23% (31 cases, and 1 with no value). Over amorphous materials of all sorts, they were 1% high and 2% for 50 bond lengths, and 1% high and 13% for 53 coordination numbers. No formation energy or thermal conductivity was compared.", "properties": {"density": {"bar": "met", "least_change_taken_as_resolved": "12%"}, "Young's modulus": {"bar": "missed, with an error in a change of 21% (23% among films), against a bar of 11% and 64% for predicting no change", "least_change_taken_as_resolved": "26%"}, "refractive index": {"bar": "missed, with an error in a change of 4.1% among films, against a bar of 3.5% and 19% for predicting no change", "least_change_taken_as_resolved": "7%"}, "dielectric constant κ": {"bar": "missed, with an error in a change of 37% (45% among films), against a bar of 15% and 90% for predicting no change", "least_change_taken_as_resolved": "57%"}, "Tauc gap": {"bar": "missed, with an error in a change of 23%, against a bar of 9% and 39% for predicting no change", "least_change_taken_as_resolved": "26%"}, "mean bond length": {"bar": "missed, with an error in a change of 2.7% among films, against a bar of 2% and 22% for predicting no change", "least_change_taken_as_resolved": "4%"}, "mean coordination number": {"bar": "missed, with an error in a change of 13% (15% among films), against a bar of 10% and 69% for predicting no change", "least_change_taken_as_resolved": "17%"}}}, "atoms_in_the_cell": {"O": 68, "Si": 31, "Zr": 3}, "density_g_per_cm3": 2.557, "youngs_modulus_gpa": 68.695, "mean_coordination": 4.088, "mean_bond_length_angstrom": 1.662, "formation_energy_ev_per_atom": -2.991, "bulk_modulus_gpa": 44.63, "shear_modulus_gpa": 27.623, "failures": [], "structure_from_the_learned_potential": {"cubic_cell_side_angstrom": 11.343, "positions_angstrom": {"O": [[3.139, 5.791, 5.584], [5.978, 9.762, 0.007], [10.499, 10.455, 5.192], [10.18, 6.9, 0.867], [8.066, 1.713, 5.204], [3.918, 10.936, 6.867], [5.792, 7.593, 4.273], [0.116, 8.976, 8.668], [6.511, 5.012, 10.41], [9.422, 2.551, 7.365], [1.155, 0.798, 4.688], [5.115, 0.036, 9.134], [6.837, 2.585, 7.3], [4.17, 6.558, 9.098], [8.837, 4.641, 1.126], [2.638, 0.783, 8.874], [1.428, 9.771, 3.962], [0.018, 4.723, 1.767], [0.908, 8.19, 1.913], [10.761, 3.545, 9.242], [7.792, 0.311, 10.146], [3.293, 8.427, 5.93], [5.585, 10.07, 4.214], [1.378, 7.157, 7.096], [3.772, 8.4, 10.977], [7.954, 9.358, 8.743], [8.359, 3.197, 9.694], [1.471, 10.199, 6.578], [9.756, 2.183, 0.594], [6.094, 7.301, 10.471], [5.469, 7.753, 1.651], [10.318, 5.927, 5.919], [5.463, 4.672, 8.222], [1.718, 7.217, 9.729], [3.516, 0.818, 0.035], [7.167, 2.759, 0.603], [6.692, 6.907, 8.179], [7.491, 0.095, 2.893], [11.078, 4.049, 4.313], [8.041, 9.18, 4.436], [6.433, 3.354, 3.597], [3.351, 8.203, 3.016], [1.105, 1.796, 10.781], [2.083, 4.752, 3.351], [8.775, 2.655, 2.879], [10.731, 6.508, 8.519], [1.362, 7.278, 4.441], [3.102, 9.014, 8.471], [9.771, 9.067, 2.306], [8.823, 7.668, 7.041], [5.056, 0.109, 1.858], [10.686, 9.167, 11.216], [4.402, 5.79, 3.187], [4.137, 2.463, 2.207], [10.146, 11.093, 9.43], [10.882, 0.258, 2.664], [2.308, 0.395, 2.296], [9.636, 5.988, 3.295], [4.053, 3.566, 4.604], [1.281, 10.642, 10.46], [8.793, 5.083, 7.886], [4.363, 2.165, 7.618], [6.503, 8.906, 6.509], [8.508, 4.283, 4.942], [8.247, 0.28, 7.5], [5.255, 1.189, 4.176], [5.824, 2.552, 9.762], [1.001, 2.485, 2.626]], "Si": [[6.536, 8.91, 4.869], [2.286, 7.145, 5.775], [1.764, 8.362, 3.281], [10.752, 8.361, 1.281], [3.418, 4.999, 4.2], [0.724, 3.993, 3.028], [2.171, 0.655, 10.394], [9.337, 3.724, 8.491], [4.96, 2.675, 3.637], [4.047, 0.648, 8.076], [6.948, 3.503, 10.49], [8.115, 1.748, 6.826], [5.773, 6.096, 9.287], [0.75, 10.627, 5.18], [2.956, 9.628, 6.968], [5.562, 3.1, 8.166], [9.885, 5.093, 4.624], [8.473, 10.864, 8.917], [0.683, 7.452, 8.515], [5.952, 11.332, 3.308], [3.25, 7.784, 9.568], [11.278, 9.909, 9.947], [9.997, 5.594, 1.755], [3.654, 0.986, 1.697], [7.424, 8.22, 7.649], [8.624, 3.051, 1.338], [5.343, 8.259, 0.12], [7.895, 2.994, 4.188], [9.654, 6.341, 7.325], [0.923, 0.938, 3.067], [4.758, 7.371, 3.04]], "Zr": [[10.585, 1.877, 10.265], [9.285, 10.491, 3.541], [5.929, 0.249, 10.869]]}}, "structure_relaxed_by_dft": {"cubic_cell_side_angstrom": 11.317, "positions_angstrom": {"O": [[3.174, 5.791, 5.488], [5.987, 9.857, 11.309], [10.448, 10.437, 5.2], [10.141, 6.871, 0.748], [8.231, 1.796, 5.295], [3.914, 10.934, 6.801], [5.757, 7.539, 4.274], [0.112, 8.914, 8.617], [6.045, 5.039, 10.668], [9.376, 2.373, 7.804], [1.126, 0.804, 4.648], [5.173, 0.071, 9.038], [6.863, 2.539, 7.357], [4.161, 6.612, 9.064], [8.826, 4.566, 1.072], [2.684, 0.802, 8.845], [1.394, 9.739, 3.947], [0.046, 4.702, 1.66], [0.852, 8.141, 1.91], [10.603, 3.69, 9.47], [7.815, 0.387, 10.02], [3.286, 8.422, 5.899], [5.553, 10.012, 4.34], [1.445, 7.088, 7.096], [3.775, 8.464, 10.952], [7.956, 9.287, 8.775], [8.083, 3.62, 9.748], [1.458, 10.196, 6.558], [9.621, 2.06, 0.448], [6.104, 7.39, 10.456], [5.476, 7.863, 1.662], [10.361, 6.016, 5.786], [5.515, 4.662, 8.287], [1.719, 7.23, 9.729], [3.543, 0.773, 0.042], [7.066, 2.731, 0.646], [6.787, 6.789, 8.278], [7.448, 0.085, 3.006], [11.094, 4.073, 4.225], [8.008, 9.102, 4.483], [6.475, 3.269, 3.633], [3.317, 8.168, 3.001], [1.128, 1.793, 10.716], [2.118, 4.719, 3.249], [8.794, 2.598, 2.838], [10.731, 6.436, 8.448], [1.339, 7.254, 4.436], [3.09, 9.043, 8.442], [9.672, 9.008, 2.26], [8.821, 7.632, 7.02], [4.997, 11.303, 1.975], [10.677, 9.179, 11.181], [4.416, 5.78, 3.079], [4.185, 2.378, 2.208], [10.144, 11.031, 9.349], [10.819, 0.214, 2.639], [2.265, 0.359, 2.263], [9.665, 6.007, 3.174], [4.076, 3.572, 4.555], [1.315, 10.598, 10.38], [8.856, 4.984, 7.641], [4.378, 2.196, 7.557], [6.46, 8.771, 6.572], [8.549, 4.329, 4.85], [8.232, 0.156, 7.397], [5.227, 1.158, 4.262], [5.741, 2.539, 9.795], [0.966, 2.454, 2.546]], "Si": [[6.506, 8.825, 4.935], [2.304, 7.122, 5.743], [1.727, 8.329, 3.264], [10.684, 8.326, 1.244], [3.443, 4.99, 4.105], [0.748, 3.978, 2.928], [2.203, 0.644, 10.358], [9.22, 3.81, 8.632], [4.986, 2.624, 3.649], [4.07, 0.67, 8.008], [6.713, 3.611, 10.602], [8.15, 1.697, 6.914], [5.72, 6.117, 9.358], [0.726, 10.61, 5.16], [2.948, 9.632, 6.927], [5.572, 3.094, 8.175], [9.917, 5.142, 4.52], [8.483, 10.798, 8.857], [0.699, 7.397, 8.487], [5.901, 11.255, 3.402], [3.239, 7.832, 9.554], [11.273, 9.869, 9.888], [9.987, 5.558, 1.64], [3.656, 0.903, 1.717], [7.434, 8.129, 7.699], [8.592, 2.974, 1.289], [5.352, 8.357, 0.126], [7.97, 2.981, 4.183], [9.684, 6.309, 7.214], [0.884, 0.916, 3.023], [4.749, 7.374, 3.01]], "Zr": [[10.594, 1.853, 10.138], [9.237, 10.413, 3.552], [5.962, 0.368, 10.776]]}}, "run_times": ["melt and quench on the learned potential PET-MAD-S 1.6, 4 runs (99 atoms): 3,084 to 6,735 s each on 4 vCPUs (AMD EPYC, Intel Xeon).", "r²SCAN+rVV10 relaxation in VASP, 6 runs (99 to 102 atoms): 263 to 1,087 s each on 16 vCPUs (AMD EPYC, Intel Xeon).", "r²SCAN response to a field in VASP, 4 runs (99 to 102 atoms): 866 to 1,600 s each on 16 vCPUs (AMD EPYC, Intel Xeon).", "r²SCAN response to a field in VASP (again, by damped steps, as the Born charges had missed their sum rule), 3 runs (99 to 102 atoms): 1,029 to 1,509 s each on 16 vCPUs (AMD EPYC, Intel Xeon).", "r²SCAN+rVV10 force constants in VASP, 4 runs (99 to 102 atoms): 433 to 646 s each on 16 vCPUs (AMD EPYC, Intel Xeon).", "r²SCAN+rVV10 elastic constants in VASP, 6 runs (99 to 102 atoms): 667 to 1,423 s each on 16 vCPUs (AMD EPYC, Intel Xeon).", "HSE06 levels in VASP, 4 runs (99 to 102 atoms): 161 to 194 s each on 16 vCPUs (AMD EPYC, Intel Xeon).", "r²SCAN optical spectrum in VASP, 4 runs (99 to 102 atoms): 420 to 1,074 s each on 16 vCPUs (AMD EPYC, Intel Xeon).", "melt and quench on the learned potential PET-MAD-S 1.6 (with VASP's single points, to correct its pressure), 2 runs (102 atoms): 6,903 to 7,584 s each on 4 vCPUs (AMD EPYC)."]}